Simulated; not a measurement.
{"formula": "K2DyHoSe4", "space_group": "P2/m", "property": "Bader charges", "method": {"name": "r²SCAN+rVV10, with Bader's analysis of the density", "program": "our DFT code", "known_error": "In our tests on ten compounds of lanthanides with 4f in the core, our DFT code's charge on the lanthanide was 0.03 to 0.08 e higher than VASP's, and no other element's differed by more."}, "notes": ["A Bader charge is not an oxidation state: in a salt it's usually smaller, and in an alloy it also counts how the atoms share the space.", "Our own script averages the atoms' charges, and gives any maximum of the density on a bond between two like atoms of a non-metal or metalloid to those atoms.", "The remaining notes are on the crystal's structure and ground state.", "Dy and Ho are calculated as trivalent, with their 4f electrons held in the core, so those moments and levels are left out. Their PAW files are pslibrary's, regenerated with an added f projector that was set by agreement with VASP.", "The gap in r²SCAN+rVV10 is usually too narrow, but the 4f levels that are left out, above all Pr's and Tb's, can really lie inside a wide gap, and make the real one narrower still."], "structure": {"cell": {"a": 7.2, "b": 4.155, "c": 7.923, "beta": 107.63}, "sites": [["K", "1a", 0, 0, 0], ["K", "1e", 0.5, 0.5, 0], ["Dy", "1f", 0, 0.5, 0.5], ["Ho", "1g", 0.5, 0, 0.5], ["Se", "2m", 0.2368, 0, 0.7073], ["Se", "2n", 0.2653, 0.5, 0.2932]], "relaxed_in": "r²SCAN+rVV10", "starting_structure": "a calculated one from the Alexandria database"}, "values": {"mean_charges_e": {"K": 0.8, "Dy": 1.9, "Ho": 1.91, "Se": -1.35}, "mean_basin_volumes_Å3": {"K": 21.1, "Dy": 16.5, "Ho": 16.1, "Se": 37.8}}, "ground_state": {"method": "r²SCAN+rVV10", "program": "our DFT code", "energy_above_hull_meV_per_atom": 0, "magnetic_order_without_4f_moments": "none"}, "run_times": {"this_property": ["Our DFT code, r²SCAN+rVV10 single point with Bader charges (8 atoms, 168 k-points): 35 s on 4 vCPUs (Intel Xeon)."]}}